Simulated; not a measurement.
{"formula": "Ba6IrCu2", "space_group": "Pnnm", "property": "Bader charges", "method": {"name": "r²SCAN, with Bader's analysis of the density", "program": "our DFT code", "known_error": "In our tests on over 100 crystals, our DFT code's and VASP's mean charges of an element differed by 0.01 e in the median, and by about 0.3 e at most, in perchlorates, where our DFT code's match a calculation with all the electrons."}, "notes": ["A Bader charge is not an oxidation state: in a salt it's usually smaller, and in an alloy it also counts how the atoms share the space.", "Our own script averages the atoms' charges, and gives any maximum of the density on a bond between two like atoms of a non-metal or metalloid to those atoms.", "Electrons between the atoms, as in an electride, count as an atom's unless the density has a maximum there.", "The values leave out spin–orbit coupling."], "structure": {"cell": {"a": 7.61, "b": 8.008, "c": 13.528}, "sites": [["Ba", "4g", 0.2199, 0.3168, 0], ["Ba", "8h", 0.2301, 0.841, 0.1591], ["Ir", "2a", 0, 0, 0], ["Cu", "4f", 0, 0.5, 0.1782]], "relaxed_in": "r²SCAN", "starting_structure": "a calculated one from the Alexandria database"}, "values": {"mean_charges_e": {"Ba": 0.83, "Ir": -2.09, "Cu": -1.43}, "mean_basin_volumes_Å3": {"Ba": 45.7, "Ir": 45.5, "Cu": 46.4}}, "ground_state": {"method": "r²SCAN", "program": "our DFT code", "energy_above_hull_meV_per_atom": 68, "magnetic_order": "none"}, "run_times": {"this_property": ["Our DFT code, r²SCAN single point with Bader charges (18 atoms, 120 k-points): 35 s on 16 vCPUs (Intel Xeon)."]}}